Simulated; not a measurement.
{"formula": "PaHSeCl", "space_group": "R3m", "property": "magnetic ground state among collinear orders", "method": {"name": "r²SCAN+rVV10", "program": "dft", "known_error": "On compounds of Ce, Yb and the actinides in our tests, it told rightly whether a magnet has a net moment or is an antiferromagnet in 29 of 41, and gave moments to 30 of 43 that have no magnetic order. Its competing phases and elements may have used any of our builds. Put on one zero, their energies agreed within 0.13 meV per atom in nine of ten, but about one magnetic run in fifty ended in another state."}, "notes": ["The moments are spins alone, and a site's is that within a sphere whose radius is about 0.4 of its atom's shortest bond.", "The values with spin–orbit coupling rest on a further run, with no atom moved and the spins started along c. All the others leave it out.", "The polarisation is averaged over about 0.1 eV.", "Few compounds of Pa have been made, so a missing competing phase is likelier than usual.", "A partly filled 5f shell has several states in r²SCAN, and a calculation can end in one that is up to 0.1 eV per atom above the lowest, with another gap and another ranking of the magnetic orders.", "The moments on protactinium are the spins alone, without the orbital moment, which opposes the spin and is usually as large or larger. The real moments on protactinium, and their order, may be quite different, or they may vanish.", "r²SCAN+rVV10 can give a metal moments that are too large, or that the real one lacks, and can choose the wrong order."], "caution": "Some of these results are doubtful; see the notes after them.", "values": {"magnetic_order": "ferromagnetic", "kind_of_order_is_decided_in_this_method": false, "net_moment_μB_per_formula_unit": 1.0, "magnetisation_T": 0.14, "site_moments_μB": {"Pa": 0.73, "Se": -0.04}, "spin_polarisation_at_fermi_level_percent": 100, "whole_band_gap_of_the_insulating_spin_eV": 2.65, "with_spin_orbit": {"sizes_of_spin_moments_μB": {"Pa": 0.68}, "net_spin_moment_μB_per_formula_unit": 0.94}, "without_it_on_the_same_k_points": {"sizes_of_spin_moments_μB": {"Pa": 0.73}, "net_spin_moment_μB_per_formula_unit": 1.0}, "list_of_orders": [{"order": "parallel spins", "energy_meV_per_magnetic_atom": 0}, {"order": "spins opposed in none of the Pa–Pa pairs at 3.89 Å, none at 6.74 Å and all at 6.93 Å", "energy_meV_per_magnetic_atom": 1.1}, {"order": "spins opposed in 1/3 of the Pa–Pa pairs at 3.89 Å, 2/3 at 6.74 Å and 1/6 at 6.93 Å", "energy_meV_per_magnetic_atom": 12.0}, {"order": "spins opposed in 2/3 of the Pa–Pa pairs at 3.89 Å, 1/3 at 6.74 Å and 2/3 at 6.93 Å", "energy_meV_per_magnetic_atom": 17.1}]}, "structure": {"cell": {"a": 3.89, "c": 19.653}, "sites": [["Pa", "3a", 0, 0, 0], ["H", "3a", 0, 0, 0.3282], ["Se", "3a", 0, 0, 0.7559], ["Cl", "3a", 0, 0, 0.5746]], "relaxed_in": "r²SCAN+rVV10", "starting_structure": "a calculated one from the Alexandria database"}, "ground_state": {"method": "r²SCAN+rVV10", "program": "dft", "energy_above_hull_meV_per_atom": 26}, "notes_on_the_results": {"notes": ["By their coarse meshes of k-points, the list's energies can be several meV off.", "The magnetic order is undecided, since the lowest states are too close to rank with confidence. One of them has opposed spins and no net moment, and the values are for another.", "This is the lowest state found from 16 collinear starts. The list's distances and energies, per Pa, are from rougher runs with fewer k-points, on the structure relaxed from parallel spins. With the two compared states relaxed and with the full k-points, the best other state lies 1.2 meV per Pa higher. The list leaves out further states, from +17.2 up.", "It is a half-metal, with its gap in the minority spin. r²SCAN puts the filled 5f levels of protactinium too high and the empty ones too low, which can close a gap, and then makes its magnetic order and spin polarisation unreliable.", "Spin–orbit coupling takes the ground state's density of states at the Fermi level from 0.43 to 0.31 per eV per atom."]}}